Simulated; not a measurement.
{"step": "Si–Si + HF → Si–F + H–Si", "site": "a vacancy of O", "place": "5.3 Å into the amorphous SiO₂ from interface 1, amorphous HfO₂ under amorphous SiO₂", "stack": "amorphous HfO₂ on amorphous SiO₂ (model 2)", "series": ["the reactions of one O vacancy (at O97, a vacancy of O) in a stack of amorphous HfO₂ on amorphous SiO₂ (model 2), by the reagent", "the step Si–Si + HF → Si–F + H–Si, at the O vacancy of amorphous SiO₂ in a stack of amorphous HfO₂ on amorphous SiO₂ (model 2), by its depth at interface 1, amorphous HfO₂ under amorphous SiO₂"], "model": "The clean cell has 225 atoms and is 11.0 × 11.0 Å in the plane. It repeats 12 Å of amorphous HfO₂ and 13 Å of amorphous SiO₂, with no vacuum. The periodic stack has 12 Å of amorphous HfO₂ and 13 Å of amorphous SiO₂, with two abrupt interfaces and no hydrogen. Both glasses were melted and quenched together, with walls to keep their cations from mixing, on the learned potential NEP89, and then annealed on the learned potential PET-MAD, while a restraint kept the layers from polarising along the normal. This one was chosen from 12 that r²SCAN relaxed, by their energies, gaps, built-in fields and odd coordinations. r²SCAN aged it by keeping whichever of 630 local disturbances lowered it, and relaxed its atoms and its period at a fixed area. It is one model of many possible local structures.", "method": "Plane-wave PAW DFT in our DFT code, with waves that fade out about a cutoff of 510 eV and end at 561, the one k-point (¼, ¼, ¼) and 0.01 eV of Gaussian smearing. A model of springs sketched routes for this step, with its possible partners and the sides from which they meet. A learned potential followed those, and proposed 2 routes. The meta-GGA r²SCAN took a single point at each one's top, and relaxed the ends of each, with all atoms free in a fixed lattice. It ran a climbing-image nudged elastic band of five inner images on 1 of them. The screened hybrid HSE06 then relaxed that route's ends and band again. The values in the double range-separated hybrid HISS are single points on HSE06's structures. The values in r²SCAN+rVV10 and the GGA RPBE are single points on r²SCAN's structures. The periodic images of each stage's fitted dipole are removed by this study's own model of layered dielectrics. Every functional's start, top and end were solved with a search for lower electronic states. This is one step at one site of one model, and another mechanism can be lower. The energies have no vibrations, tunnelling or temperature.", "known_errors": "Against 10 measured activation energies of H₂'s reaction with dangling bonds and of the H's loss, with zero-point terms, HSE06 was 0.35 eV off on average (16% of their size). That missed our marks, but beat predicting no change between like cases. The others' mean misses were: HISS 0.36 eV (17%), r²SCAN 0.39 eV (18%). At the Si and Ge of a channel, its barriers counted from H₂ in the gas were on average 0.33 eV too low (21%), and its energies to free an H atom 0.48 eV too high (18%). Some of the measured barriers count from H₂ dissolved in the oxide, which could move that first error by 0.1 eV (6%) either way. Those are all in Si, SiGe, SiC or SiO₂, and no other material's, passivant's or step's energy was checked. In 162 cases drawn at random, a wider search from another seed found a top over 0.1 eV lower in r²SCAN for 11, by up to 1.05 eV (65% of its barrier). In 124 cases, VASP's r²SCAN barrier on the same structures differed by 0.01 eV on average (0.9%). A site alone was relaxed once from the clean stack's structure, with no search for lower forms. ", "conventions": "The reaction energy is the end's less the start's. Each is this route's own local minimum, with the reactants or the products side by side, and their lowest form can lie well under it. Atoms keep their numbers in the clean stack, but for added ones and the site's own H, which follow those, and z runs across the layers. Each near atom is given in one periodic image, so a bond may cross the cell's edge. An IAO charge is an atom's charge in our DFT code's intrinsic atomic orbitals.", "bonds_in_HSE06": {"broken": ["Si123–Si147", "F226–H227"], "formed": ["Si123–F226", "Si147–H227"]}, "barrier_eV": {"HSE06": 1.29, "HISS": 1.41, "r²SCAN": 1.21, "r²SCAN+rVV10": 1.2, "RPBE": 1.2}, "reverse_barrier_eV": {"HSE06": 3.27, "HISS": 3.58, "r²SCAN": 3.35, "r²SCAN+rVV10": 3.34, "RPBE": 2.88}, "reaction_energy_eV": {"HSE06": -1.98, "HISS": -2.17, "r²SCAN": -2.15, "r²SCAN+rVV10": -2.13, "RPBE": -1.68}, "eV over the neutral site alone and HF in the gas": {"start": {"HSE06": -0.17, "HISS": -0.22, "r²SCAN": -0.35, "r²SCAN+rVV10": -0.51, "RPBE": 0.13}, "top": {"HSE06": 1.11, "HISS": 1.19, "r²SCAN": 0.86, "r²SCAN+rVV10": 0.7, "RPBE": 1.33}, "end": {"HSE06": -2.15, "HISS": -2.39, "r²SCAN": -2.5, "r²SCAN+rVV10": -2.64, "RPBE": -1.55}}, "agreement_of_the_functionals": {"spread_of_the_barrier": "0.21 eV, or 16% of HSE06's barrier", "all_give_the_reaction_energy_one_sign": true}, "paths": {"HSE06": {"distance_along_it_angstrom": [0.0, 1.18, 2.67, 4.24, 5.44, 6.49, 7.61], "uncorrected_energy_eV": [0.0, 0.21, 0.38, 1.29, -1.46, -1.87, -1.98], "lengths_angstrom": {"Si123–Si147": [2.39, 2.4, 2.41, 2.66, 3.24, 3.52, 3.6], "Si123–F226": [3.51, 3.38, 2.57, 1.94, 1.59, 1.57, 1.57], "Si147–H227": [4.09, 3.98, 3.18, 2.07, 1.44, 1.45, 1.46], "F226–H227": [0.94, 0.92, 0.95, 1.03, 1.85, 2.04, 2.25]}}, "r²SCAN": {"distance_along_it_angstrom": [0.0, 1.22, 2.55, 3.98, 5.18, 6.28, 7.48], "uncorrected_energy_eV": [0.0, 0.23, 0.39, 1.21, -1.53, -2.01, -2.15], "lengths_angstrom": {"Si123–Si147": [2.4, 2.41, 2.42, 2.65, 3.2, 3.52, 3.61], "Si123–F226": [3.49, 3.2, 2.51, 1.99, 1.6, 1.58, 1.57], "Si147–H227": [4.1, 3.87, 3.13, 2.09, 1.45, 1.45, 1.46], "F226–H227": [0.94, 0.93, 0.95, 1.04, 1.88, 2.04, 2.28]}}}, "hydrogen's_vibrations_in_r²SCAN": {"moving_atoms_with_all_others_held": ["H227"], "harmonic_modes_per_cm": {"start": [595, 706, 3502], "top": ["258i", 790, 2124], "end": [817, 925, 2329]}, "zero_point_energy_to_add_eV": {"barrier": {"H": -0.117, "D": -0.083}, "reverse_barrier": {"H": -0.072, "D": -0.051}, "reaction_energy": {"H": -0.045, "D": -0.032}}}, "rates": {"about": "Estimates as (kT/h) exp(−barrier/kT), with any zero-point term above, and with no entropy or tunnelling. They are for atoms that already lie as at that end, so the supply of a reactant isn't in them. A barrier under 0.15 eV has none, nor has a path with no top between its ends, or an end that is held or that lies over a dip. The isotope ratio is from the harmonic partition functions of the modes above. An error of 0.1 eV is a factor of 18 at 125 °C, and of 6 at 400 °C.", "forward at 125 °C": {"log10_per_second": {"HSE06": -1.9, "HISS": -3.4, "r²SCAN": -0.9, "r²SCAN+rVV10": -0.8, "RPBE": -0.8}, "spread_in_decades": 2.6, "rate_over_that_with_D_for_every_moving_H": 3.1}, "forward at 400 °C": {"log10_per_second": {"HSE06": 4.4, "HISS": 3.5, "r²SCAN": 5.0, "r²SCAN+rVV10": 5.0, "RPBE": 5.0}, "spread_in_decades": 1.5, "rate_over_that_with_D_for_every_moving_H": 2.2}, "reverse at 125 °C": {"log10_per_second": {"HSE06": -27.6, "HISS": -31.5, "r²SCAN": -28.6, "r²SCAN+rVV10": -28.4, "RPBE": -22.6}, "spread_in_decades": 8.9, "rate_over_that_with_D_for_every_moving_H": 2.0}, "reverse at 400 °C": {"log10_per_second": {"HSE06": -10.8, "HISS": -13.1, "r²SCAN": -11.4, "r²SCAN+rVV10": -11.3, "RPBE": -7.9}, "spread_in_decades": 5.2, "rate_over_that_with_D_for_every_moving_H": 1.6}}, "electrons_in_HSE06": {"gap of amorphous HfO₂, eV": 5.55, "start": {"iao_charges": {"F226": -0.52, "H227": 0.47, "Si123": 1.38, "Si147": 1.4}, "localised orbitals over the valence edge of amorphous HfO₂": [{"eV": 0.35, "spin": "both", "filling": 1.0, "largest_shares": {"Si123": 0.26, "Si147": 0.25, "O108": 0.12, "O45": 0.08}}]}, "top": {"iao_charges": {"F226": -0.43, "H227": 0.34, "Si123": 1.58, "Si147": 1.3}, "localised orbitals over the valence edge of amorphous HfO₂": [{"eV": 0.96, "spin": "both", "filling": 1.0, "largest_shares": {"Si147": 0.22, "H227": 0.2, "F226": 0.11, "Si123": 0.11}}]}, "end": {"iao_charges": {"F226": -0.53, "H227": -0.16, "Si123": 1.89, "Si147": 1.57}}}, "ends_in_HSE06": {"start": [{"atom": "F226", "bonds_angstrom": {"H227": 0.938}}, {"atom": "H227", "bonds_angstrom": {"F226": 0.938}}, {"atom": "Si123", "bonds_angstrom": {"O217": 1.607, "O88": 1.629, "O108": 1.651, "Si147": 2.389}, "bond_angles_degrees": [89.6, 99.0, 103.8, 105.2, 111.7, 145.6]}, {"atom": "Si147", "bonds_angstrom": {"O204": 1.6, "O73": 1.633, "O45": 1.644, "Si123": 2.389}, "bond_angles_degrees": [88.2, 105.0, 105.9, 109.0, 121.4, 121.7]}], "end": [{"atom": "F226", "bonds_angstrom": {"Si123": 1.571}}, {"atom": "H227", "bonds_angstrom": {"Si147": 1.456}}, {"atom": "Si123", "bonds_angstrom": {"F226": 1.571, "O217": 1.599, "O108": 1.611, "O88": 1.619}, "bond_angles_degrees": [106.5, 107.9, 108.5, 109.8, 111.8, 112.2]}, {"atom": "Si147", "bonds_angstrom": {"H227": 1.456, "O204": 1.594, "O73": 1.62, "O45": 1.621}, "bond_angles_degrees": [103.8, 107.5, 108.9, 110.8, 112.3, 113.3]}]}, "near_atoms_in_HSE06_angstrom": {"start": {"H227": [-0.73, 1.21, -2.06], "F226": [-1.59, 1.27, -1.69], "Si123": [-0.78, -1.76, -0.11], "Si147": [1.55, -1.33, 0.2], "O171": [1.22, 1.83, -0.12], "O73": [2.38, -0.32, -0.79], "Si141": [1.97, 1.12, -1.36], "O108": [-0.45, -2.48, -1.55], "O109": [0.87, 0.94, -2.55], "O217": [-2.23, -1.1, -0.3], "O88": [-1.0, -2.85, 1.08], "O204": [2.21, -1.29, 1.66], "O45": [1.85, -2.84, -0.39], "O202": [-1.6, 0.22, 2.98], "O47": [-3.2, 0.94, 0.94], "Si148": [1.01, -3.2, -1.72], "Si127": [-3.59, -0.27, -0.08], "Si128": [-3.05, 0.8, 2.56], "O77": [0.02, 3.84, -1.24], "O51": [0.86, 0.46, 4.02], "O71": [1.84, -2.6, -2.95], "Si139": [1.06, 0.83, -4.18], "O214": [-4.22, 0.13, -1.5], "Si153": [3.03, -2.12, 2.76], "Si133": [-1.46, -4.38, 1.2], "O203": [-0.32, 0.3, -4.82], "O174": [4.52, 0.7, 1.92], "O111": [2.3, -1.73, 4.15], "O89": [-1.24, -5.12, -0.23], "O189": [-3.76, 3.2, -2.24], "O110": [-2.31, 2.38, -4.38], "Si150": [-3.76, 2.6, -3.75]}, "top, those over 0.1 Å from the start": {"H227": [0.0, 0.0, 0.0], "F226": [-0.91, 0.24, -0.42], "Si123": [-0.98, -1.69, -0.21], "O73": [2.54, -0.27, -0.69], "Si141": [2.1, 1.13, -1.36], "O108": [-0.44, -2.32, -1.61], "O109": [1.06, 0.85, -2.55], "O217": [-2.59, -1.53, -0.38], "O88": [-0.95, -2.76, 1.03], "O47": [-3.22, 0.7, 0.87], "Si148": [1.0, -3.09, -1.74], "Si127": [-3.78, -0.49, -0.11], "Si128": [-3.08, 0.7, 2.49], "O214": [-4.32, 0.07, -1.51]}, "end, those over 0.1 Å from the start": {"H227": [1.0, -0.49, 1.15], "F226": [-0.79, -0.39, -0.21], "Si123": [-1.38, -1.83, -0.46], "Si147": [2.05, -1.15, 0.4], "O171": [1.25, 1.87, -0.23], "O73": [2.73, -0.17, -0.7], "Si141": [2.12, 1.14, -1.38], "O108": [-0.63, -2.42, -1.75], "O109": [1.1, 0.76, -2.57], "O217": [-2.96, -1.68, -0.7], "O88": [-1.15, -2.75, 0.86], "O204": [3.13, -1.68, 1.44], "O45": [1.55, -2.5, -0.35], "O202": [-1.5, 0.2, 2.89], "O47": [-3.18, 0.53, 0.79], "Si148": [0.89, -2.99, -1.72], "Si127": [-3.97, -0.56, -0.13], "Si128": [-2.98, 0.63, 2.41], "O77": [0.07, 3.93, -1.31], "O51": [0.87, 0.56, 4.08], "O71": [1.8, -2.46, -2.94], "O214": [-4.62, 0.12, -1.44], "Si153": [3.28, -2.25, 2.93], "Si133": [-1.43, -4.32, 1.11], "O203": [-0.39, 0.34, -4.76], "O174": [4.58, 0.56, 2.13], "O111": [2.22, -1.64, 3.97], "O89": [-1.31, -5.07, -0.31]}}, "run_times": ["r²SCAN relaxation in our DFT code (225 atoms): 92 s on 16 vCPUs (AMD EPYC).", "r²SCAN single point with a search for lower states in our DFT code, 5 runs (224 to 226 atoms): 206 to 566 s each on 16 vCPUs (AMD EPYC, Intel Xeon).", "sketches of the reaction's routes from a model of springs: 4 s on 2 vCPUs (AMD EPYC).", "searches for saddles and their ends with a learned potential, and not DFT (226 atoms): 96 s on one shared H100.", "r²SCAN single point in our DFT code, 2 runs (226 atoms): 56 to 71 s each on 16 vCPUs (AMD EPYC, Intel Xeon 6975P-C).", "r²SCAN relaxation of a reaction's end in our DFT code, 5 runs (224 to 226 atoms): 145 to 429 s each on 16 vCPUs (AMD EPYC, Intel Xeon).", "r²SCAN elastic band in our DFT code (226 atoms): 1,419 s on 16 vCPUs (AMD EPYC).", "HSE06 relaxation in our DFT code (225 atoms): 489 s on 16 vCPUs (AMD EPYC).", "HSE06 single point with a search for lower states in our DFT code (225 atoms): 54 s on one H200.", "HSE06 relaxation of a reaction's end in our DFT code, 3 runs (224 to 226 atoms): 441 to 495 s each on 16 vCPUs (AMD EPYC, Intel Xeon).", "HSE06 elastic band in our DFT code (226 atoms): 6,476 s on 32 vCPUs (AMD EPYC).", "HSE06 single point with a search for lower states in our DFT code, 3 runs (226 atoms): 48 to 50 s each on one H100.", "HSE06 single point with a search for lower states in our DFT code (224 atoms): 3,456 s on 32 vCPUs (Intel Xeon).", "HISS single point with a search for lower states in our DFT code, 3 runs (226 atoms): 65 to 67 s each on one H100.", "HISS single point with a search for lower states in our DFT code (225 atoms): 68 s on one H200.", "HISS single point with a search for lower states in our DFT code (224 atoms): 1,145 s on 32 vCPUs (AMD EPYC).", "RPBE single point with a search for lower states in our DFT code, 5 runs (224 to 226 atoms): 128 to 310 s each on 16 vCPUs (AMD EPYC, Intel Xeon).", "r²SCAN+rVV10 single point with a search for lower states in our DFT code, 5 runs (224 to 226 atoms): 145 to 366 s each on 16 vCPUs (AMD EPYC, AMD EPYC 9755, Intel Xeon, Intel Xeon 6975P-C).", "r²SCAN displacements of hydrogen in our DFT code, 3 runs (226 atoms): 209 to 283 s each on 16 vCPUs (AMD EPYC)."]}